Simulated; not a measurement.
{"material": "amorphous Ga₉₁Ge₉ oxide", "family": "amorphous oxide semiconductors", "design": {"base": "Ga", "second": "Ge", "second_percent": 9, "third": null, "third_percent": 0, "fourth": null, "fourth_percent": 0}, "nominal_atomic_percent": {"Ga": 35.76, "Ge": 3.54, "O": 60.71}, "method": "One cell of this glass, which learned potentials quenched from the melt and DFT then relaxed. One cell's values scatter about the glass's. Springs kept the hot anions from pairing. So fast a quench leaves more disorder than a real glass has, and the composition may really crystallise or unmix. VASP then calculated the cells in r²SCAN+rVV10 at one k-point, without spin. A cell counts as relaxed if no force is over 0.15 eV/Å. A learned potential proposes how the ions follow a strain or a field, and directions in which it slides are pinned. That can leave one cell's modulus a fifth too high. The moduli are Voigt's averages, an upper bound. Neighbours are counted within 1.32 times the cation's usual distance to its three nearest anions, and their means are over the cations. The mean bond length averages each kind of bond's median. The formation energy is from the elements' crystals and molecules, whose runs had their own cutoff and k-meshes, with no correction. The electrons' responses are plain r²SCAN's. The spectrum is of independent electrons on a finer mesh, with the empty bands raised by HSE06's shift. Tauc's line is fitted where α is 30,000 to 200,000 per cm, and no gap is given where it ends well below the cells' lowest transitions. The index is at 633 nm, from ε∞ in a finite field, with that spectrum's dispersion.", "check_against_measurements": {"summary": "Against measurements on dense films and bulk glasses of oxides and oxynitrides, this method's mean error, and its root-mean-square error in a change, were: density 1% low and 5% (45 cases); Young's modulus 18% low and 21% (29 cases); index 1% high and 3% (34 cases); dielectric constant κ 3% low and 37% (76 cases); Tauc gap 13% low and 23% (31 cases, and 1 with no value). Over amorphous materials of all sorts, they were 1% high and 2% for 50 bond lengths, and 1% high and 13% for 53 coordination numbers. No formation energy or thermal conductivity was compared.", "properties": {"density": {"bar": "met", "least_change_taken_as_resolved": "12%"}, "Young's modulus": {"bar": "missed, with an error in a change of 21% (23% among films), against a bar of 11% and 64% for predicting no change", "least_change_taken_as_resolved": "26%"}, "refractive index": {"bar": "missed, with an error in a change of 4.1% among films, against a bar of 3.5% and 19% for predicting no change", "least_change_taken_as_resolved": "7%"}, "dielectric constant κ": {"bar": "missed, with an error in a change of 37% (45% among films), against a bar of 15% and 90% for predicting no change", "least_change_taken_as_resolved": "57%"}, "mean bond length": {"bar": "missed, with an error in a change of 2.7% among films, against a bar of 2% and 22% for predicting no change", "least_change_taken_as_resolved": "4%"}, "mean coordination number": {"bar": "missed, with an error in a change of 13% (15% among films), against a bar of 10% and 69% for predicting no change", "least_change_taken_as_resolved": "17%"}}}, "atoms_in_the_cell": {"Ga": 36, "Ge": 3, "O": 60}, "density_g_per_cm3": 4.943, "youngs_modulus_gpa": 105.899, "mean_coordination": 4.462, "mean_bond_length_angstrom": 1.88, "formation_energy_ev_per_atom": -1.966, "static_dielectric_constant": 8.925, "refractive_index": 1.85, "bulk_modulus_gpa": 90.256, "shear_modulus_gpa": 40.591, "electronic_dielectric_constant": 3.324, "hse06_gap_between_levels_at_gamma_ev": 3.422, "failures": [], "structure_from_the_learned_potential": {"cubic_cell_side_angstrom": 10.764, "positions_angstrom": {"Ga": [[3.785, 6.772, 5.926], [7.588, 7.546, 5.235], [1.475, 3.005, 1.925], [8.538, 9.025, 2.878], [9.408, 3.846, 0.538], [8.556, 5.102, 6.806], [7.484, 2.766, 8.297], [4.55, 2.157, 8.73], [5.17, 7.17, 10.439], [5.374, 7.342, 2.987], [9.041, 9.086, 10.698], [1.774, 2.135, 7.144], [5.75, 4.658, 4.591], [1.667, 2.711, 9.909], [8.692, 4.848, 3.61], [3.746, 10.443, 3.872], [10.665, 8.55, 8.1], [2.295, 4.232, 4.695], [9.954, 0.84, 8.757], [4.416, 2.08, 5.436], [1.895, 9.418, 6.169], [5.207, 9.656, 6.77], [2.735, 10.25, 9.188], [0.344, 6.466, 5.688], [9.597, 1.498, 3.082], [1.93, 7.413, 10.538], [3.641, 5.067, 8.734], [5.942, 10.297, 9.679], [9.251, 10.37, 5.712], [7.827, 5.621, 9.666], [0.312, 5.347, 8.752], [7.464, 8.136, 7.999], [0.398, 5.899, 2.461], [8.543, 0.86, 0.487], [3.86, 9.455, 1.239], [4.404, 1.818, 1.028]], "Ge": [[7.817, 2.277, 5.373], [6.111, 4.57, 1.455], [1.368, 1.057, 4.547]], "O": [[7.393, 4.651, 8.19], [2.748, 1.344, 9.165], [9.732, 10.272, 7.483], [8.846, 2.351, 1.466], [0.834, 7.086, 9.079], [9.593, 5.065, 9.839], [1.488, 9.514, 8.15], [9.599, 4.993, 1.99], [4.152, 0.288, 2.055], [6.228, 8.117, 6.362], [0.439, 8.178, 6.305], [3.55, 8.577, 6.152], [2.743, 2.519, 0.737], [10.068, 10.694, 10.405], [3.532, 6.611, 9.895], [6.194, 2.892, 5.138], [4.572, 3.791, 9.596], [2.105, 5.964, 5.385], [6.733, 7.06, 9.469], [8.811, 2.978, 4.053], [6.796, 9.829, 8.093], [6.854, 4.866, 3.014], [1.66, 0.512, 6.299], [7.662, 5.418, 5.173], [10.437, 5.276, 6.995], [0.434, 2.178, 8.449], [8.595, 1.946, 9.513], [0.423, 3.305, 0.405], [1.937, 10.002, 4.241], [6.083, 1.817, 7.78], [4.064, 3.866, 4.701], [7.498, 10.206, 0.003], [5.226, 8.92, 0.138], [1.261, 2.889, 5.457], [4.386, 10.024, 8.453], [7.068, 7.877, 3.408], [3.588, 2.518, 7.065], [9.121, 8.172, 9.113], [5.381, 6.246, 1.336], [8.686, 0.038, 2.381], [0.709, 1.656, 2.864], [4.935, 6.351, 4.47], [2.476, 9.24, 0.02], [7.725, 0.576, 5.416], [9.228, 8.15, 1.448], [1.587, 4.484, 2.982], [4.355, 5.712, 7.236], [1.405, 6.856, 1.377], [4.104, 8.651, 2.887], [8.514, 7.068, 6.876], [4.829, 0.128, 5.379], [8.931, 8.846, 4.719], [10.214, 6.077, 4.123], [5.235, 3.179, 1.873], [8.597, 3.038, 6.747], [5.236, 1.151, 10.304], [3.098, 1.535, 4.11], [7.388, 4.465, 0.269], [10.32, 0.704, 4.709], [1.867, 4.355, 8.913]]}}, "structure_relaxed_by_dft": {"cubic_cell_side_angstrom": 10.74, "positions_angstrom": {"Ga": [[3.794, 6.786, 5.915], [7.576, 7.496, 5.217], [1.469, 3.037, 1.932], [8.544, 8.968, 2.878], [9.358, 3.81, 0.508], [8.544, 5.066, 6.79], [7.438, 2.752, 8.287], [4.543, 2.13, 8.732], [5.137, 7.149, 10.406], [5.364, 7.321, 2.954], [9.059, 9.023, 10.705], [1.726, 2.202, 7.112], [5.745, 4.663, 4.586], [1.675, 2.705, 9.908], [8.666, 4.838, 3.583], [3.752, 10.445, 3.872], [10.623, 8.517, 8.069], [2.282, 4.269, 4.674], [9.922, 0.826, 8.75], [4.413, 2.105, 5.458], [1.889, 9.423, 6.164], [5.219, 9.664, 6.768], [2.72, 10.227, 9.172], [0.325, 6.474, 5.655], [9.578, 1.491, 3.072], [1.912, 7.389, 10.476], [3.67, 5.029, 8.688], [5.931, 10.25, 9.689], [9.239, 10.325, 5.696], [7.816, 5.624, 9.62], [0.322, 5.298, 8.691], [7.449, 8.12, 7.976], [0.352, 5.941, 2.418], [8.505, 0.824, 0.502], [3.789, 9.422, 1.258], [4.401, 1.824, 1.027]], "Ge": [[7.8, 2.249, 5.367], [6.092, 4.545, 1.437], [1.366, 1.074, 4.538]], "O": [[7.346, 4.637, 8.156], [2.779, 1.333, 9.236], [9.686, 10.233, 7.478], [8.797, 2.332, 1.474], [0.83, 7.045, 9.013], [9.572, 5.022, 9.768], [1.465, 9.5, 8.134], [9.564, 4.975, 1.953], [4.096, 0.297, 2.04], [6.231, 8.108, 6.348], [0.422, 8.188, 6.27], [3.555, 8.59, 6.163], [2.778, 2.622, 0.755], [10.052, 10.653, 10.397], [3.507, 6.579, 9.837], [6.187, 2.89, 5.126], [4.624, 3.786, 9.592], [2.102, 5.993, 5.388], [6.698, 7.053, 9.436], [8.795, 2.974, 4.053], [6.802, 9.828, 8.089], [6.836, 4.888, 2.992], [1.655, 0.548, 6.3], [7.63, 5.404, 5.167], [10.431, 5.227, 6.932], [0.432, 2.161, 8.457], [8.553, 1.928, 9.514], [0.407, 3.284, 0.403], [1.938, 9.997, 4.238], [6.046, 1.797, 7.725], [4.052, 3.887, 4.705], [7.486, 10.106, 0.04], [5.173, 8.894, 0.163], [1.23, 2.919, 5.422], [4.382, 10.016, 8.45], [7.06, 7.849, 3.381], [3.556, 2.541, 7.085], [9.099, 8.118, 9.11], [5.337, 6.215, 1.321], [8.69, 0.005, 2.377], [0.719, 1.657, 2.85], [4.936, 6.363, 4.462], [2.427, 9.213, 0.016], [7.697, 0.545, 5.391], [9.279, 8.067, 1.474], [1.554, 4.529, 2.974], [4.394, 5.698, 7.2], [1.429, 6.876, 1.373], [4.092, 8.642, 2.911], [8.522, 7.036, 6.871], [4.835, 0.157, 5.38], [8.929, 8.792, 4.716], [10.152, 6.095, 4.093], [5.282, 3.129, 1.916], [8.59, 2.998, 6.753], [5.3, 1.165, 10.305], [3.1, 1.561, 4.117], [7.372, 4.454, 0.246], [10.296, 0.712, 4.708], [1.889, 4.309, 8.842]]}}, "run_times": ["melt and quench on the learned potential PET-MAD-S 1.6 (with VASP's single points, to correct its pressure), 6 runs (99 to 102 atoms): 2,317 to 5,276 s each on 16 vCPUs (AMD EPYC, Intel Xeon).", "r²SCAN+rVV10 relaxation in VASP, 6 runs (99 to 102 atoms): 455 to 2,663 s each on 16 vCPUs (AMD EPYC, Intel Xeon).", "r²SCAN response to a field in VASP, 4 runs (99 to 102 atoms): 2,506 to 4,843 s each on 16 vCPUs (AMD EPYC).", "r²SCAN+rVV10 force constants in VASP, 4 runs (99 to 102 atoms): 1,022 to 2,897 s each on 16 vCPUs (AMD EPYC, Intel Xeon).", "r²SCAN+rVV10 elastic constants in VASP, 6 runs (99 to 102 atoms): 1,969 to 3,846 s each on 16 vCPUs (AMD EPYC, Intel Xeon).", "HSE06 levels in VASP, 4 runs (99 to 102 atoms): 234 to 613 s each on 16 vCPUs (AMD EPYC, Intel Xeon).", "r²SCAN optical spectrum in VASP, 4 runs (99 to 102 atoms): 1,353 to 4,030 s each on 16 vCPUs (AMD EPYC, Intel Xeon)."]}